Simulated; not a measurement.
{"formula": "Ba2ZrS4", "space_group": "I4/mmm", "property": "point defect", "of": {"defect": "Ba on Zr's site"}, "method": {"name": "r²SCAN+rVV10 supercell at one k-point, searched from several starting structures in PBEsol, corrected for its size, and set against HSE06's band edges", "program": "VASP 6.6.1, with our DFT code for the band edges and the permittivity, and pydefect 0.10.1 for the correction", "known_error": "This sort of defect wasn't checked systematically, but donors' levels deeper than 0.1 eV were 0.4 eV from measured ones on average, and anion vacancies' 0.6 eV; formation energies were 0.5 eV off for Schottky and Frenkel pairs, nearly all in halides, and a like calculation of neutral oxygen vacancies was 0.8 eV off."}, "notes": ["Charges from +2 to −2 were calculated, in a supercell of 56 atoms whose images lie 9.9 Å apart. There, at one mean-value k-point, away from Γ, VASP relaxed 16 defect structures with PBEsol, and then, with r²SCAN+rVV10, the best at each charge that the defect held. A relaxation stops, often at its first step in the second functional, once it is predicted to gain under 4 meV more in the first or 8 meV in the second, and that gain is counted. One that runs out of steps may have up to 50 meV left. The size correction (after Kumagai and Oba) uses a static permittivity of 17 to 47 by axis.", "This Ba has no valence electron left to give once the defect's charge is −2, so at 0 and +2 the further holes are on the host's atoms. Only the nearest neighbours are listed, so longer bonds may be left out."], "caution": "Some of these results are doubtful; see the notes after them.", "structure": {"cell": {"a": 4.959, "c": 15.761}, "sites": [["Ba", "4e", 0, 0, 0.3582], ["Zr", "2a", 0, 0, 0], ["S", "4c", 0, 0.5, 0], ["S", "4e", 0, 0, 0.1636]], "relaxed_in": "r²SCAN+rVV10", "starting_structure": "a calculated one from the Materials Project"}, "values": {"stable_charges": null, "transition_levels": null, "formation_energy_with_fermi_level_at_valence_band_top_eV": null, "formation_energy_with_fermi_level_in_mid_gap_eV": null}, "ground_state": {"method": "r²SCAN+rVV10", "program": "our DFT code", "energy_above_hull_meV_per_atom": 0, "magnetic_order": "none"}, "notes_on_the_results": {"notes": ["The band edges are HSE06's, by our DFT code, 1.4 eV apart. Aligned by the mean electrostatic potential, HSE06's valence-band top lies 0.35 eV below r²SCAN+rVV10's, and its conduction-band bottom 0.12 eV above r²SCAN+rVV10's, whose gap is 0.89 eV with the supercell's settings. Unless it is said below, a deep level stays put while those edges move, so its depth changes by that edge's shift.", "The defect's levels aren't settled, since at a charge of −2 the whole cell rearranged. Started from the same rearrangement, the perfect supercell falls by 0.10 eV in PBEsol, so at the search's rough settings the crystal itself isn't stable.", "The study goes on without counting those runs of the defect, so none of the numbers below is settled. Started from the distortion around one of the defect's states, the perfect supercell falls by 0.10 eV in PBEsol, and each state's energy may hold a gain of that kind. As the Fermi level rises through the gap, the defect's charge goes from +2 to 0. (+2/0) lies 0.96 eV above the valence-band top and 0.40 eV below the conduction-band bottom. It takes more than one electron at once (negative U), and there the charge +1 lies 0.38 eV higher by a hydrogen-like estimate.", "At a charge of 0, it has 5 S at 2.78 to 3.05 Å, where Zr had 6 S at 2.48 to 2.58 Å (of which 1 S is now 3.69 Å away), and lies 1.1 Å off the site, and 2 S atoms have moved 1.9 to 2.1 Å away from the defect's site, and two S have formed a bond of 2.13 Å. At a charge of +2, it has 6 S at 2.90 to 3.33 Å, where Zr had 6 S at 2.48 to 2.58 Å, and lies 0.6 Å off the site, and 3 S atoms have moved 1.6 to 1.9 Å off their sites, and two S have formed a bond of 2.05 Å.", "Formation energy, not settled: 2.55 eV with the Fermi level in mid-gap (1.20 eV at the valence-band top and 3.12 eV at the conduction-band bottom), under the conditions of growth that favour the defect most, with chemical potentials, counted from the elements at 0 K, of −4.70 eV for Ba and −5.56 eV for Zr, in equilibrium with solid BaS from the Materials Project and solid BaS₃ from the Materials Project. Under the conditions that favour it least, it costs 1.92 eV more.", "At a charge of −2 at least one starting structure didn't settle, or rearranged the whole cell, and is left out.", "These further numbers aren't settled. Another state at a charge of −2 isn't counted, since the whole cell rearranged. If it is counted, then by r²SCAN+rVV10's own states, at +2, +1, 0, −1 and −2, the uncounted state at a charge of −2 misses being stable by 0.17 eV. A rearranged cell's energy may include the 0.10 eV that the perfect supercell gains too.", "The remaining notes are on the crystal's structure and ground state.", "At its size, the gap in r²SCAN+rVV10 is typically 20 to 40% too narrow, by our tests, and can be under half the real one."]}, "run_times": {"this_property": ["Our DFT code, r²SCAN single point, 2 runs (7 atoms): 6 s (75 k-points) and 11 s (243 k-points) on 4 vCPUs (AMD EPYC).", "Our DFT code, r²SCAN single point with band energies, 3 runs (7 atoms, 147 k-points): from 7 s (bands at 4 k-points) to 12 s (bands at 66 k-points) on 4 vCPUs (AMD EPYC), summing to 28 s.", "Our DFT code, HSE06 single point with band energies (7 atoms, 72 k-points, bands at 1 k-point): 32 s on 16 vCPUs (AMD EPYC).", "Our DFT code, r²SCAN DFPT Γ-point phonons, permittivity and Born charges with their ground state (7 atoms, 147 k-points, 1,176-point k-mesh for the density and further k-points of its own for the field's response): 52 s on 16 vCPUs (AMD EPYC).", "Our DFT code, r²SCAN DFPT Γ-point phonons with their ground state (7 atoms, 512 k-points): 44 s on 16 vCPUs (AMD EPYC).", "pydefect, finite-size charge corrections, 17 runs: 2 to 3 s each on 4 vCPUs (AMD EPYC), summing to 44 s.", "Its runs, timed or not, include those on the perfect crystal, and any on an element, but not those behind its hull of competing phases."]}}